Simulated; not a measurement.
{"formula": "HfZrS6", "space_group": "Pm", "property": "piezoelectric response", "method": {"name": "r²SCAN+rVV10, from the Berry phases and stresses of strained cells, the Born charges and the vibrations at Γ, at 0 K, with the response to a field in r²SCAN", "program": "dft", "known_error": "In our tests of r²SCAN on three crystals like wurtzite, d₃₃ was 2 to 20% from the measured one, and a soft crystal's coefficients, or those whose electrons' and atoms' parts largely cancel, can be much further off."}, "notes": ["The coefficients are the independent ones of one domain, in Voigt's notation, with x along a and y in the plane of a and b. e is for a held strain, and d for a free crystal. Both change sign in the inverted crystal.", "The values leave out spin–orbit coupling.", "The remaining notes are on the crystal's structure and ground state.", "The gap in r²SCAN+rVV10 is typically 20 to 30% too narrow, by our tests."], "caution": "Some of these results are doubtful; see the notes after them.", "structure": {"cell": {"a": 5.125, "b": 3.616, "c": 9.001, "beta": 97.41}, "sites": [["Hf", "1a", 0, 0, 0], ["Zr", "1b", 0.4303, 0.5, 0.6905], ["S", "1a", 0.1865, 0, 0.516], ["S", "1a", 0.478, 0, 0.9007], ["S", "1a", 0.5898, 0, 0.5132], ["S", "1b", 0.2441, 0.5, 0.1722], ["S", "1b", 0.839, 0.5, 0.175], ["S", "1b", 0.9532, 0.5, 0.7931]], "relaxed_in": "r²SCAN+rVV10", "starting_structure": "a calculated one from the Materials Project"}, "values": {"largest_longitudinal_e_C_per_m2": 0.02, "largest_longitudinal_d_pC_per_N": 0.5, "largest_shear_d_pC_per_N": 0.7, "size_of_hydrostatic_d_pC_per_N": 0.4, "largest_longitudinal_g_mV_m_per_N": 9.4, "largest_thickness_coupling_k2_percent": 0.0, "largest_shear_thickness_coupling_k2_percent": 0.0, "largest_clamped_film_e31f_C_per_m2": 0.01, "largest_harvesting_figure_GPa": 0.0, "e_C_per_m2": {"e11": 0.0, "e12": 0.0, "e13": 0.01, "e15": 0.01, "e24": 0.0, "e26": 0.0, "e31": 0.0, "e32": -0.01, "e33": 0.02, "e35": 0.0}, "d_pC_per_N": {"d11": 0.0, "d12": 0.0, "d13": 0.1, "d15": 0.7, "d24": 0.2, "d26": 0.0, "d31": 0.0, "d32": -0.1, "d33": 0.5, "d35": -0.3}, "elastic_constants_GPa": {"C11": 115, "C12": 24.4, "C13": 11.9, "C22": 163, "C23": 18.9, "C33": 53.2, "C44": 20.3, "C55": 11.3, "C66": 34.9, "C15": -0.2, "C25": 0.7, "C35": 1.8, "C46": 0.8}}, "ground_state": {"method": "r²SCAN+rVV10", "program": "dft", "energy_above_hull_meV_per_atom": 0, "magnetic_order": "none"}, "notes_on_the_results": {"notes": ["The longitudinal e is largest in size along (x, y, z) = (0.09, 0.00, 1.00), at +0.02 C/m². Of that, +0.01 comes from the electrons with the atoms held, and +0.01 from the atoms' shifts.", "A plate's most nearly longitudinal thickness vibration has a coupling k² of under 0.1%, however the plate is cut. A shear thickness vibration's k² is under 0.1% in any cut.", "In a film that its substrate holds in the plane, the transverse coefficient e₃₁,f, which is the charge on its faces for a stretch in the plane, is up to 0.01 C/m² in size, with the film's normal along c, which is (x, y, z) = (−0.13, 0.00, 0.99). The harvesting figure e₃₁,f²/ε is under 0.1 GPa.", "In size, the largest longitudinal d is 0.5 pC/N, along (x, y, z) = (−0.43, 0.00, 0.90). The largest voltage coefficient g of a plate with electrodes on its faces, which is d over the free crystal's permittivity, both along its normal, is 9.4 mV m/N, along (x, y, z) = (−0.20, 0.00, 0.98). The largest shear coefficient of any cut is 0.7 pC/N in size, with the field along a, and the shear in a plane that contains the field. The hydrostatic coefficient, which is the polarisation that an equal pressure on all sides gives, is 0.4 pC/N in size.", "No total e here reaches 0.1 C/m², and two programs' values can differ by 0.02 C/m², so e and the figures that follow from it are rough."]}, "run_times": {"this_property": ["r²SCAN+rVV10 finite-difference Γ-point phonons with their ground state (8 atoms, 150 k-points): 2.1 min on 16 vCPUs (Intel Xeon).", "r²SCAN DFPT permittivity and Born charges with their ground state (8 atoms, 150 k-points, further k-points of its own for the field's response): 42 s on 16 vCPUs (AMD EPYC).", "r²SCAN+rVV10 single point with Berry-phase polarisation, 5 runs (8 atoms, 252 k-points): 40 to 44 s each on 4 vCPUs (Intel Xeon), summing to 3.5 min.", "r²SCAN+rVV10 single point with Berry-phase polarisation, 4 runs (8 atoms, 252 k-points): 10 to 34 s each on 16 vCPUs, summing to 91 s.", "Together these used 82 vCPU-minutes."]}}